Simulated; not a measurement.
{"formula": "RuPS", "space_group": "P2_1/c", "property": "Seebeck coefficient against doping and temperature", "of": {"carriers": "electrons"}, "method": {"name": "Boltzmann equation at a constant relaxation time, on r²SCAN's bands with spin–orbit coupling", "program": "The DFT code and BoltzTraP2 26.3.1", "known_error": "In our tests on 18 doped crystals with gaps under 1 eV in r²SCAN, it missed 76 measured coefficients by 24 μV/K in the median, and nine in ten by under 100."}, "notes": ["BoltzTraP2 interpolated the bands from 452 k-points that symmetry leaves distinct, and misses further points near the edges by about 1 meV.", "Each mass is that of one parabolic band with as many electrons and the same conductivity or Seebeck coefficient. Those are of the electrons alone, and count the undoped crystal's own among them.", "The values without an axis are for grains of all orientations side by side. In so low a symmetry the axes are the conductivity's principal ones, which are found anew at each doping and temperature.", "While one sign of carrier conducts, the coefficient depends on how the relaxation time changes with energy, and not on its length. The second set of values has scattering in proportion to the density of states, which in doped crystals missed measurements by more, nearly always falling short, and sometimes had the wrong sign.", "Doping only moves the Fermi level in the static crystal's bands, which is crude at 10²¹ per cm³. Phonon drag and polarons are left out, and whether the crystal can be so doped or so heated isn't calculated."], "caution": "Some of these results are doubtful; see the notes after them.", "structure": {"cell": {"a": 5.747, "b": 5.772, "c": 5.812, "beta": 110.7}, "sites": [["Ru", "4e", 0.226, 0.0023, 0.2073], ["P", "4e", 0.3489, 0.1216, 0.6278], ["S", "4e", 0.1646, 0.6211, 0.309]], "relaxed_in": "r²SCAN", "starting_structure": "a calculated one from the Materials Project"}, "values": {"net_doping_per_cm3": [1e+18, 1e+19, 1e+20, 1e+21], "seebeck_coefficient_microvolt_per_K": {"300 K": [-610, -413, -222, -73], "600 K": [-565, -502, -308, -133], "900 K": [37, -296, -358, -177]}, "seebeck_coefficient_with_scattering_by_density_of_states_microvolt_per_K": {"300 K": [-552, -355, -172, -37], "600 K": [-400, -442, -251, -78], "900 K": [153, -151, -293, -118]}, "seebeck_coefficient_by_axis_microvolt_per_K": {"best conducting": {"300 K": [-606, -408, -217, -72], "600 K": [-592, -500, -306, -135], "900 K": [-7, -348, -362, -185]}, "second": {"300 K": [-622, -424, -231, -77], "600 K": [-548, -513, -318, -136], "900 K": [300, -334, -361, -172]}, "third": {"300 K": [-615, -417, -225, -71], "600 K": [-490, -496, -302, -119], "900 K": [-151, -78, -334, -154]}}, "conductivity_over_relaxation_time_1e18_per_ohm_m_s": {"300 K": [0.021, 0.21, 2.1, 19], "600 K": [0.022, 0.19, 1.9, 17], "900 K": [0.21, 0.26, 1.7, 15]}, "conductivity_over_relaxation_time_by_axis_1e18_per_ohm_m_s": {"best conducting": {"300 K": [0.039, 0.39, 3.8, 33], "600 K": [0.039, 0.35, 3.4, 31], "900 K": [0.35, 0.45, 3.0, 28]}, "second": {"300 K": [0.014, 0.14, 1.4, 14], "600 K": [0.016, 0.14, 1.4, 13], "900 K": [0.15, 0.19, 1.3, 11]}, "third": {"300 K": [0.0096, 0.096, 0.97, 8.9], "600 K": [0.011, 0.089, 0.88, 7.8], "900 K": [0.13, 0.14, 0.75, 6.5]}}, "undoped_seebeck_coefficient_microvolt_per_K": {"600 K": 132, "900 K": 85}, "undoped_seebeck_coefficient_with_scattering_by_density_of_states_microvolt_per_K": {"600 K": 338, "900 K": 187}, "undoped_seebeck_coefficient_by_axis_microvolt_per_K": {"best conducting": {"600 K": 187, "900 K": 46}, "second": {"600 K": 331, "900 K": 338}, "third": {"600 K": -234, "900 K": -121}}, "undoped_conductivity_over_relaxation_time_1e18_per_ohm_m_s": {"600 K": 0.012, "900 K": 0.21}, "undoped_conductivity_over_relaxation_time_by_axis_1e18_per_ohm_m_s": {"best conducting": {"600 K": 0.022, "900 K": 0.35}, "second": {"600 K": 0.0077, "900 K": 0.16}, "third": {"600 K": 0.0074, "900 K": 0.13}}, "undoped_carriers_of_each_sign_per_cm3": {"600 K": 2.6e+17, "900 K": 5.3e+18}, "fermi_level_above_the_conduction_band_bottom_eV": {"300 K": [-0.12, -0.06, 0.01, 0.14], "600 K": [-0.29, -0.17, -0.05, 0.12], "900 K": [-0.36, -0.3, -0.13, 0.08]}, "conductivity_mass_in_electron_masses": {"300 K": [1.4, 1.4, 1.4, 1.5], "600 K": [1.5, 1.5, 1.5, 1.6], "900 K": [1.7, 1.7, 1.7, 1.8]}, "seebeck_mass_in_electron_masses": {"300 K": [2.5, 2.5, 2.5, 2.5], "600 K": [2.5, 2.5, 2.5, 2.6], "900 K": [2.6, 2.6, 2.6, 2.6]}, "highest_power_factor_over_relaxation_time_1e10_W_per_m_K2_s": {"300 K": 12, "600 K": 30, "900 K": 48}, "doping_at_that_power_factor_per_cm3": {"300 K": 3e+20, "600 K": 8e+20, "900 K": 1e+21}, "seebeck_coefficient_at_that_power_factor_microvolt_per_K": {"300 K": -137, "600 K": -145, "900 K": -177}, "gap_of_these_bands_eV": 0.68}, "ground_state": {"method": "r²SCAN", "program": "dft", "energy_above_hull_meV_per_atom": 92, "magnetic_order": "none"}, "notes_on_the_results": {"notes": ["The undoped crystal's own electrons and holes change the coefficient by 10 μV/K or more up to 10¹⁸ per cm³ at 600 K and up to 10¹⁹ at 900 K, and the second set's often at heavier doping and lower temperature too. Those values, of which some even have their sign reversed, hang on the gap, and on giving electrons and holes the same relaxation time. r²SCAN usually makes a gap too narrow. HSE06 gives these bands a gap of 1.23 eV.", "The bands have a gap of 0.68 eV, against a gap of 0.69 eV without spin–orbit coupling.", "Within 0.3 eV of their bottom, the conduction bands have minima at Γ (one valley, shared by 2 bands).", "The undoped values hang on the gap, and the coefficient above all on the assumption that electrons and holes have the same relaxation time. At 300 K the gap is too wide for the sums to give them.", "The highest power factor is sought among the dopings of 10¹⁷ to 10²¹ per cm³ that give the coefficient the carriers' own sign, and leave the Fermi level within 0.5 eV of the gap. At 900 K it is still rising at one of those limits.", "The remaining notes are on the crystal's structure and ground state.", "The crystal lies 92 meV per atom above another structure of this formula, one from our own calculations in space group P2_1/c too but with its atoms arranged differently.", "At its size, the gap in r²SCAN is typically 20 to 40% too narrow, by our tests, and can be under half the real one."]}, "run_times": {"this_property": ["r²SCAN+SOC single point with band energies, 3 runs (12 atoms, 96 k-points): from 19 s (bands at 78 k-points) to 45 s (bands at 298 k-points) on 16 vCPUs (AMD EPYC), summing to 92 s.", "BoltzTraP2, band interpolation and Boltzmann transport (12 atoms, 10 bands, 452 irreducible k-points): 6 s on 4 vCPUs (AMD EPYC).", "BoltzTraP2, band interpolation and search for valleys (12 atoms, 10 bands, 452 irreducible k-points): 4 s on 4 vCPUs (AMD EPYC).", "Together these used 25 vCPU-minutes."]}}